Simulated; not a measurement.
{"formula": "Cu2WO5", "space_group": "C2/m", "property": "surface energy and band edges", "of": {"face": "(1 0 -1)", "termination": "O, with O at 1.00 Å beneath it as cut"}, "method": {"name": "r²SCAN on a slab, with HSE06 for the band edges that are marked so", "program": "dft", "known_error": "Magnets with a gap are untested, and on ten faces of other crystals ionisation energies were on average 0.8 eV too low in r²SCAN and 0.4 eV off in HSE06, and up to 1.7 and 1.1 too low."}, "notes": ["The slab was started in the crystal's magnetic order, and no other was tried at the face.", "The band edges are the crystal's own, and leave out the face's states in the gap.", "The moments are sizes, for each element's outermost atoms, however deep those lie. Each is within a sphere whose radius is about 0.4 of its atom's shortest bond, so a change in that bond at the face changes the value by that alone.", "The cut isn't flat, but goes round some atoms.", "The cut breaks 10.5 Cu–O (1.97 to 2.44 Å) bonds per nm², for the two new faces together.", "The slab's atoms weren't shaken in DFT, so any distortion that orders the orbitals at the face may have been missed. In our tests with a U on six faces whose ions have a choice of orbitals, shaking lowered two surface energies, by 12 and 23%.", "The slab is bare and stoichiometric. A learned potential (PET-OMat) chose its cut and starting positions, from which r²SCAN relaxed it, with its middle held. A reconstruction may have been missed.", "The values leave out spin–orbit coupling.", "The remaining notes are on the crystal's structure and ground state.", "r²SCAN can choose the wrong magnetic order, or give one to a crystal that really has none."], "caution": "Some of these results are doubtful; see the notes after them.", "values": {"surface_energy_J_per_m2": 0.29, "ionisation_energy_eV": 6.92, "electron_affinity_eV": 5.84, "ionisation_energy_hse06_eV": 8.07, "electron_affinity_hse06_eV": 4.76, "gap_at_face_eV": 0.92, "filled_surface_states_above_valence_top_eV": 0.16, "tensile_surface_stress_averaged_over_directions_N_per_m": 0.0, "outer_atoms_move_out_from_slab_middle_A": {"O": 0.02}, "moment_within_spheres_of_topmost_atoms_μB": {"Cu": 0.62}, "their_moment_within_spheres_in_the_crystal_μB": {"Cu": 0.64}}, "structure": {"cell": {"a": 9.529, "b": 6.509, "c": 8.098, "beta": 121.18}, "sites": [["Cu", "4e", 0.25, 0.25, 0], ["Cu", "4i", 0.0577, 0, 0.198], ["W", "4i", 0.409, 0, 0.6897], ["O", "4i", 0.1545, 0, 0.0339], ["O", "4i", 0.2571, 0, 0.4402], ["O", "4i", 0.3198, 0, 0.8323], ["O", "8j", 0.0364, 0.275, 0.7511]], "relaxed_in": "r²SCAN", "starting_structure": "a calculated one from the Open Quantum Materials Database", "slab": {"atoms": 96, "thickness_A": 22.6, "surface_cell": {"a": 6.51, "b": 8.74, "gamma": 90.0}}}, "ground_state": {"method": "r²SCAN", "program": "dft", "energy_above_hull_meV_per_atom": 69, "magnetic_order": "antiferromagnetic"}, "notes_on_the_results": {"notes": ["Those differ slightly, which adds to the error of any difference between the runs, and can by itself fail a check.", "The remaining notes are on the crystal's structure and ground state.", "In its magnetic order, a distortion shifts atoms by up to 0.02 Å, which is averaged out in the structure that is given.", "Without a U, the gap in r²SCAN of a compound with moments on an open d shell can be several times too narrow."]}, "run_times": {"this_property": ["The learned potential PET-OMat, first guess at the structure, which DFT may not use (32 atoms): 14 s on 4 vCPUs (AMD EPYC).", "The learned potential PET-OMat, screening and relaxations of candidate slabs, 6 runs: from 13 s (at most 96 atoms) to 12 min (at most 195 atoms, 1 face) on 16 vCPUs (AMD EPYC), summing to 38 min.", "r²SCAN relaxation in a fixed cell, 4 runs (spin-polarised, cell with vacuum): from 2.2 min (64 atoms, 6 k-points, 8 steps) to 6.2 min (96 atoms, 12 k-points, 8 steps) on 16 vCPUs (AMD EPYC), summing to 16 min.", "r²SCAN single point, 10 runs (spin-polarised): from 20 s (32 atoms, 30 k-points) to 6.2 min (160 atoms, 6 k-points, cell with vacuum) on 16 vCPUs (AMD EPYC), summing to 22 min.", "r²SCAN single point with band energies, 3 runs (spin-polarised): from 17 s (32 atoms, 24 k-points, bands at 1 k-point) to 7.0 min (96 atoms, 20 k-points, bands at 16 k-points, cell with vacuum) on 16 vCPUs (AMD EPYC), summing to 14 min.", "HSE06 single point with band energies (32 atoms, 24 k-points, bands at 3 k-points, spin-polarised): 1.8 min on 32 vCPUs (AMD EPYC).", "HSE06 single point (64 atoms, 6 k-points, spin-polarised, cell with vacuum): 67 min on 32 vCPUs (AMD EPYC).", "HSE06 single point (64 atoms, 6 k-points, spin-polarised, cell with vacuum): 6.6 min on 16 vCPUs (AMD EPYC).", "r²SCAN relaxation in a fixed cell (160 atoms, 3 k-points, spin-polarised, cell with vacuum, 8 steps): 7.0 min on 16 vCPUs (AMD EPYC).", "r²SCAN relaxation in a fixed cell (256 atoms, 4 k-points, spin-polarised, cell with vacuum, 8 steps): 9.7 min on 32 vCPUs (AMD EPYC).", "r²SCAN single point, 3 runs (spin-polarised): from 32 s (32 atoms, 75 k-points) to 5.6 min (160 atoms, 5 k-points, cell with vacuum) on 16 vCPUs (AMD EPYC), summing to 9.2 min.", "r²SCAN single point (256 atoms, 5 k-points, spin-polarised, cell with vacuum): 6.5 min on 32 vCPUs (AMD EPYC).", "r²SCAN single point with band energies (256 atoms, 5 k-points, bands at 10 k-points, spin-polarised, cell with vacuum): 15 min on 32 vCPUs (AMD EPYC).", "HSE06 single point, out of memory (160 atoms, 3 k-points, spin-polarised, cell with vacuum): 23 s on 16 vCPUs (AMD EPYC).", "Together these used 84 vCPU-hours.", "These runs were for 4 cuts of its faces together."]}}